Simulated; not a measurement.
{"formula": "Sr2InWO6", "space_group": "P2_1/c", "property": "lattice thermal conductivity", "of": {"temperature_K": 300}, "method": {"name": "the phonons' Boltzmann equation with three-phonon, four-phonon and isotope scattering but none by spins, and wave-like tunnelling between branches, on forces from r²SCAN+U", "program": "The DFT code, phono3py 4.13 and FourPhonon 1.3, with our own scripts for the force constants", "known_error": "Our test against measurement left out runs that failed such a check."}, "notes": ["The crystal is taken as perfectly ordered, and any mixing of its elements on one kind of site, as in a solid solution, would usually lower the conductivity, and greatly if their masses differ widely.", "The forces are those of the ferromagnetic state that was calculated, at 0 K. Heat that the spins carry is left out, and so is their scattering of phonons. That scattering would lower the lattice's part, above all where the spins are disordered. In our test at 300 K, MnF₂, MnO and MnTe, and NiO and Fe₂O₃ with a U, came out at 0.7 to 1.4 times their measured conductivities, but Cr₂O₃ at 3.4 times.", "Wavevectors q are in the reciprocal axes of the conventional cell.", "The values leave out spin–orbit coupling.", "The remaining notes are on the crystal's structure and ground state.", "The gap in r²SCAN+U may be too narrow, but a U on Mo or W can also open a gap in a crystal that is really a metal.", "The magnetic orders were compared without spin–orbit coupling, which is strong on W, and can change which is lowest.", "r²SCAN+U can choose the wrong magnetic order, or give one to a crystal that really has none.", "A U can give moments to a compound with one d electron that really has none, as it does the metal SrVO₃, and VO₂, whose ions really pair."], "caution": "Some of these results are doubtful; see the notes after them.", "values": {"conductivity_W_per_m_K": null}, "structure": {"cell": {"a": 5.706, "b": 5.747, "c": 9.895, "beta": 124.67}, "sites": [["Sr", "4e", 0.2558, 0.0315, 0.7513], ["In", "2a", 0, 0, 0], ["W", "2d", 0.5, 0, 0.5], ["O", "4e", 0.1877, 0.0202, 0.2584], ["O", "4e", 0.2662, 0.6993, 0.0323], ["O", "4e", 0.3346, 0.2215, 0.0412]], "relaxed_in": "r²SCAN+U (U = 3 eV on W)", "starting_structure": "a calculated one from the Alexandria database"}, "ground_state": {"method": "r²SCAN+U", "program": "dft", "energy_above_hull_meV_per_atom": 34, "magnetic_order": "ferromagnetic"}, "notes_on_the_results": {"notes": ["Those differ slightly, which adds to the error of any difference between the runs, and can by itself fail a check.", "The conductivity isn't settled, since the fitted force constants miss the cubic forces by 29.4%, where the limit is 25%. That is a failure of the fit, which in a magnet or a metal can come of the electrons changing their state as the atoms move.", "The solution itself came to 4.20 W/(m K), as a mean over directions. That and the figures below may be far off, and count as no values. The force constants were fitted to the forces in 70 randomly displaced supercells, with Born charges found by perturbation theory with PBEsol+U, on the crystal as relaxed in that, with a U of 6.2 eV on W.", "By direction, the solution came to 4.03 W/(m K) along a, 3.78 along b and 4.39 along c, and its principal values are 3.78, 4.00 and 4.82. The lowest lies along b.", "The heat capacity is 2.55 MJ/(m³ K). In displacements as large as classical thermal motion's, the cubic forces are 17% of the harmonic ones. The strongest bonds set that figure, which says little of a loosely held atom. Over all the modes, most of which carry little heat, the phonons' widths are on average 2.9% of their frequencies. Four-phonon collisions make 6% of the scattering of those that carry the heat.", "Half of the heat is carried by phonons below 58 cm⁻¹, and nine tenths below 153, in a spectrum that reaches 803 and whose widest gap runs from 733 to 773. Half is carried by free paths of over 32 nm, in modes that hold 0.62% of the heat capacity. Half is carried by phonons that are faster than 2.8 km/s, and half by those that live longer than 9.8 ps. These medians follow whichever modes still carry the heat, so more scattering can raise them.", "By frequency, 41% of the heat is carried below 50 cm⁻¹, and from there, in steps of 25 cm⁻¹, the shares are 23, 12, 5, 8, 3, 1, 1 and 0%, with 5% above 250. By branch, counted from the lowest at each wavevector, the first 6 carry 20, 21, 28, 2, 4 and 1%, and the other 54 together 24%.", "These are the 8 modes with the largest shares of the heat on this mesh of 405 wavevectors, each with its number of equivalent wavevectors, its frequency, speed and lifetime, and their joint share: branch 3 at q = (1/9, 0, −1/5), ×2, 45 cm⁻¹, 5.9 km/s, 31 ps, 4.0%; branch 3 at q = (1/9, 0, 0), ×2, 46 cm⁻¹, 5.6 km/s, 30 ps, 3.7%; branch 3 at q = (0, 1/9, 1/5), ×4, 60 cm⁻¹, 5.5 km/s, 18 ps, 3.6%; branch 3 at q = (0, 0, 1/5), ×2, 49 cm⁻¹, 5.8 km/s, 24 ps, 3.1%; branch 3 at q = (0, 1/9, 0), ×2, 36 cm⁻¹, 5.3 km/s, 30 ps, 2.8%; branch 3 at q = (1/9, 1/9, −1/5), ×4, 57 cm⁻¹, 5.5 km/s, 14 ps, 2.7%; branch 3 at q = (1/9, 1/9, 0), ×4, 59 cm⁻¹, 5.5 km/s, 13 ps, 2.5%; branch 2 at q = (0, 0, 1/5), ×2, 26 cm⁻¹, 3.2 km/s, 47 ps, 1.9%. The modes nearest Γ also stand for the longer waves that the mesh misses, so their shares, and those of the lowest frequencies, depend on the mesh.", "It would be 6% higher without four-phonon scattering, the same with one isotope of each element, and the same by relaxation times, which treat every collision as resisting the flow. Tunnelling between modes gives 11% of it, or 0.47 W/(m K), which is left out of the shares of the heat above. Our own correction for the longest sound waves, which phono3py's mesh samples poorly, gives 15% of the conductivity. In grains of 100 nm, whose walls scatter every phonon, it is 3.03 W/(m K), or 72% as much. That includes 0.47 W/(m K) of tunnelling, which was calculated again with the walls' scattering added to the modes' widths. Of the heat in those grains, tunnelling aside, half is carried below 72 cm⁻¹ and nine tenths below 188, and the lowest three branches carry 58%. With tunnelling, the conductivity within such a grain is 2.97 W/(m K) along a, 2.83 along b and 3.08 along c. Tunnelling isn't calculated again for the mean values without four-phonon scattering and with one isotope of each element, but is held at 0.47 W/(m K).", "By the fitted force constants, the lowest optical mode at Γ is 93 cm⁻¹, with 50% of its kinetic energy on Sr, 27% on W, 12% on In and 11% on O; and the lowest mode of the waves that double the cell, at q = (0, 0, 1/2), is 60 cm⁻¹, moving the atoms mostly along b, with 36% of its kinetic energy on Sr, 30% on W, 20% on In and 14% on O. A mode can be low because its atoms are heavy, so these shares needn't show which atom is held most loosely.", "A separate calculation of its harmonic spectrum, by frozen waves, found no imaginary mode at its own wavevectors."]}, "run_times": {"this_property": ["Drawing of randomly displaced supercells: 2 s on 4 vCPUs (AMD EPYC).", "r²SCAN+U single point, 73 runs (spin-polarised): from 26 s (60 atoms, 2×2×2 k-mesh) to 6.8 min (100 atoms, 12 k-points) on 16 vCPUs, summing to 1.7 h.", "r²SCAN+U single point (80 atoms, 6 k-points, spin-polarised): 3.4 min on 16 vCPUs (AMD EPYC).", "PBEsol+U single point, 4 runs (20 atoms, spin-polarised): from 9 s (24 k-points, light settings) to 19 s (36 k-points) on 4 vCPUs (AMD EPYC), summing to 56 s.", "PBEsol+U single point (20 atoms, 150 k-points, spin-polarised): 17 s on 16 vCPUs (AMD EPYC).", "PBEsol+U search for the lowest filling of the orbitals, 2 runs (20 atoms, 12 k-points, spin-polarised, light settings): 10 s to 2.0 min each on 4 vCPUs (AMD EPYC).", "PBEsol+U relaxation (20 atoms, 36 k-points, spin-polarised, 9 steps): 16 s on 16 vCPUs (AMD EPYC).", "PBEsol+U single point with band energies, 2 runs (20 atoms, 150 k-points, spin-polarised): 15 s (bands at 20 k-points) and 29 s (bands at 97 k-points) on 16 vCPUs (AMD EPYC).", "PBEsol+U DFPT permittivity and Born charges with their ground state (20 atoms, 60 k-points, further k-points of its own for the field's response, spin-polarised): 74 s on 16 vCPUs (AMD EPYC).", "phono3py and FourPhonon, phonon Boltzmann transport with three-phonon scattering and randomly sampled four-phonon processes, after a fit of force constants to given forces (20 atoms, 405 three-phonon q-points): 7.3 min on 16 vCPUs (AMD EPYC).", "Together these used 30 vCPU-hours."]}}